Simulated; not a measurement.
{"formula": "Na3AlS3", "space_group": "P2_1/c", "property": "surface energy and band edges", "of": {"face": "(1 0 -2)", "termination": "Na, with Na at 0.90 Å beneath it as cut"}, "method": {"name": "r²SCAN on a slab, with HSE06 for the band edges that are marked so", "program": "dft", "known_error": "In our tests on ten faces, ionisation energies were on average 0.4 eV off in HSE06 and 0.8 in r²SCAN, and up to 1.1 and 1.7 too low (MgO), and seven faces' affinities 0.3 and 0.4 eV off on average, and up to 0.9 and 1.2; the surface energy is untested."}, "notes": ["The band edges are the crystal's own, and leave out the face's states in the gap.", "The cut isn't flat, but goes round some atoms.", "The cut breaks 24.0 Na–S (2.90 to 3.33 Å) bonds per nm², for the two new faces together.", "The slab is bare and stoichiometric. A learned potential (PET-OMat) chose its cut and starting positions, from which r²SCAN relaxed it, with its middle held. A reconstruction may have been missed.", "The remaining notes are on the crystal's structure and ground state.", "The gap in r²SCAN is typically 20 to 30% too narrow, by our tests."], "caution": "Some of these results are doubtful; see the notes after them.", "structure": {"cell": {"a": 7.156, "b": 6.866, "c": 14.49, "beta": 119.14}, "sites": [["Na", "4e", 0.0678, 0.0347, 0.2904], ["Na", "4e", 0.2689, 0.5091, 0.6136], ["Na", "4e", 0.3035, 0.0093, 0.6002], ["Al", "4e", 0.3366, 0.6384, 0.4192], ["S", "4e", 0.0542, 0.7476, 0.9263], ["S", "4e", 0.3438, 0.7362, 0.2752], ["S", "4e", 0.3528, 0.1963, 0.9307]], "relaxed_in": "r²SCAN", "starting_structure": "a calculated one from the Materials Cloud three-dimensional crystals database, as copied in the data set Massive Atomic Diversity", "slab": {"atoms": 84, "thickness_A": 18.6, "surface_cell": {"a": 6.87, "b": 14.59, "gamma": 90.0}}}, "values": {"surface_energy_J_per_m2": 0.34, "ionisation_energy_eV": 4.74, "electron_affinity_eV": 0.91, "ionisation_energy_hse06_eV": 5.16, "electron_affinity_hse06_eV": 0.94, "gap_at_face_eV": 3.67, "empty_surface_states_below_conduction_bottom_eV": 0.16, "tensile_surface_stress_averaged_over_directions_N_per_m": 0.1, "outer_atoms_move_out_from_slab_middle_A": {"Na": -0.84}}, "ground_state": {"method": "r²SCAN", "program": "dft", "energy_above_hull_meV_per_atom": 0, "magnetic_order": "none"}, "notes_on_the_results": {"notes": ["Relaxing moves Na atoms by up to 1.6 Å, so the values are of a face that has rearranged, and may no longer end as it was cut.", "The lowest of the face's empty states lies only 1.07 eV under the vacuum level, and so may reach well outside the face.", "Another cut of this face gives 0.41 J/m²."]}, "run_times": {"this_property": ["The learned potential PET-OMat, first guess at the structure, which DFT may not use (28 atoms): 11 s on 4 vCPUs (AMD EPYC).", "The learned potential PET-OMat, screening and relaxations of candidate slabs, 3 runs (at most 128 atoms): from 54 s (1 face) to 14 min (13 faces) on 16 vCPUs (AMD EPYC), summing to 18 min.", "r²SCAN relaxation in a fixed cell, 8 runs (cell with vacuum): from 17 s (28 atoms, 9 k-points, 5 steps) to 52 s (56 atoms, 6 k-points, 9 steps) on 16 vCPUs (AMD EPYC), summing to 4.9 min.", "r²SCAN single point, 7 runs (cell with vacuum): from 16 s (56 atoms, 6 k-points) to 39 s (84 atoms, 6 k-points) on 16 vCPUs (AMD EPYC), summing to 3.0 min.", "r²SCAN single point, 8 runs: from 18 s (28 atoms, 18 k-points) to 44 s (56 atoms, 2 k-points, cell with vacuum) on 4 vCPUs (AMD EPYC), summing to 4.2 min.", "r²SCAN single point with band energies, 4 runs (cell with vacuum): from 43 s (56 atoms, 9 k-points, bands at 16 k-points) to 83 s (84 atoms, 6 k-points, bands at 14 k-points) on 16 vCPUs (AMD EPYC), summing to 4.2 min.", "r²SCAN single point with band energies, 2 runs (28 atoms, bands at 1 k-point): 13 s (8 k-points) and 15 s (12 k-points) on 4 vCPUs (AMD EPYC).", "HSE06 single point with band energies (28 atoms, 8 k-points, bands at 3 k-points): 22 s on 16 vCPUs (AMD EPYC).", "HSE06 single point, 4 runs (cell with vacuum): from 28 s (28 atoms, 4 k-points) to 52 s (56 atoms, 2 k-points) on 16 vCPUs (AMD EPYC), summing to 2.9 min.", "Together these used 9.2 vCPU-hours.", "These runs were for 4 cuts of its faces together."]}}